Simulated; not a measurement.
{"property": "adsorption energy", "adsorbate": "NF3", "adsorbate_name": "nitrogen trifluoride", "adsorbate_formula": "F3N", "surface": "a free monolayer of h-BN", "series": ["Adsorption of fluorinating gases on a free monolayer of h-BN, changing the gas", "Adsorption of the compounds MF3 on a free monolayer of h-BN, changing the central atom M", "Adsorption of NF3 on layered materials, changing the material"], "definition": "The energy of the slab with one adsorbate, less those of the relaxed clean slab and the free adsorbate, so that a negative one means binding. It has no zero-point, thermal or spin–orbit term.", "method": "Plane-wave PAW DFT, with a dipole correction and Gaussian smearing of 0.01 eV, extrapolated to none. r²SCAN+rVV10 relaxed the slabs at a cutoff of 570 eV with the Γ point. rev-vdW-DF2, RPBE-D3, HSE06-D3 and ωB97M-V are self-consistent single points on those structures, at 510 eV (570 for ωB97M-V). D3 is the dftd3 library's, with zero damping for RPBE and Becke–Johnson damping for HSE06. The free adsorbate is in a box, at Γ. The DFT code's cutoffs are the middle of a smooth edge, and its single points have its search for lower electronic states. The slab's runs have no spin, and that with the adsorbate was tested for a magnetic state.", "slab": "The sheet has the bulk crystal's lattice, and one atom is held so that it can't drift. Its cell has 25 B and 25 N, and one adsorbate on one side, which is 0.74 per nm².", "search": "The learned potential PET-MAD with D3 and another learned potential proposed poses from 208 starts and 48 further moves. DFT took a few steps in 10 trials, and went on to relax 4. The search was for the whole molecule, and didn't look for its reactions, whose products may lie much lower. Starts were put in contact, so a barrier may lie between the gas and a structure here.", "known_errors": "Against 9 measured energies of hydrocarbons, N₂ and CO on graphite or graphene, r²SCAN+rVV10 passed our check. It missed them by 0.01 eV on average (3% of their mean), and changes between like cases by 0.02 eV (7%). The other methods' errors in the energies were 6% in rev-vdW-DF2 and 6% in RPBE-D3. None of those adsorbates had F, so this case counts as unchecked. In 76 adsorptions of molecules on silicon and, less often, its oxide and nitride, mostly weak ones, the mean differences from our values corrected to CCSD(T) were 8% (0.05 eV) for r²SCAN+rVV10, 10% for rev-vdW-DF2, 12% for ωB97M-V, 15% for RPBE-D3 and 17% for HSE06-D3. In 70 random cases, two searches that were at least as thorough as this one differed by over 0.05 eV in five (by up to 1.2 eV, or about 50%), and in a sixth only one of them found a minimum with the molecule whole. So a lower structure is missed in a few per cent or more. In 25 cases, 1.3 to 2 times the area moved the energy by 0.02 eV on average (1%), and 0.19 at most. In 27 cases on nine crystalline faces, a slab half as thick again moved it by 0.01 eV on average (1%) and 0.08 at most, but on rutile TiO₂(110) the thickness moved it by up to 0.3 eV (12%).", "adsorption_energy_eV": {"r²SCAN+rVV10": -0.2, "rev-vdW-DF2": -0.15, "RPBE-D3": -0.09, "HSE06-D3": -0.11, "ωB97M-V": -0.19}, "agreement": "The 5 functionals agree on the sign. They span 0.11 eV, or 55% of r²SCAN+rVV10's value.", "in_r²SCAN+rVV10": {"geometry": {"about": "A bond here is a distance within 0.4 Å of the sum of two covalent radii, or 0.3 Å with H.", "binding": "No atom of it is within bonding distance of the surface, and it has no ordinary hydrogen bond.", "pair_that_comes_nearest_to_a_bond_ang": {"adsorbate F to surface B": 3.13}, "height_of_its_lowest_F_over_the_outermost_B_and_N_ang": 2.98, "its_most_changed_bonds_free_and_adsorbed_ang": {"F–N": [[1.381, 1.383], [1.381, 1.383], [1.381, 1.383]]}, "largest_move_in_the_slab_but_for_H_ang": {"N": 0.09}, "shortest_distance_to_its_periodic_images_ang": 10.59}, "parts_of_the_energy_eV": {"straining_the_slab": 0.0, "straining_the_adsorbate": 0.0, "joining_the_two_in_those_shapes": -0.2}, "rVV10's_term_within_the_whole_eV": -0.13, "bader_charges_e": {"net_on_the_adsorbate's_atoms": -0.02}, "dipole_of_the_free_adsorbate_debye": 0.22, "shift_of_the_vacuum_level_on_adsorption_eV": -0.08, "vibrations": {"about": "Harmonic and unscaled. The slab is fixed. Modes against the surface are rough, and those under 100 cm⁻¹ aren't listed.", "free_per_cm": [1048, 856, 853, 647, 484, 484], "adsorbed_per_cm": [1041, 842, 842, 645, 482, 482], "change_of_zero_point_energy_on_adsorption_eV": 0.01}, "structure": {"about": "In Å, from the slab's nearest atom, with z along the outward normal.", "cell_ang": [[12.503, 0.0, 0.0], [-6.251, 10.828, 0.0], [0.0, 0.0, 17.0]], "adsorbate": ["N 0.00 1.44 3.63", "F -1.23 1.32 3.01", "F 0.51 2.57 3.02", "F 0.72 0.44 3.01"], "nearest_atoms_of_the_slab": ["B 0.00 0.00 0.00", "B -1.25 2.16 0.00", "B 1.25 2.16 0.00", "N -2.50 1.44 0.01", "N 1.25 -0.72 0.01", "N 1.25 3.61 0.01", "N 0.00 1.44 -0.02", "B -2.50 0.00 0.02", "B 2.50 0.00 0.02", "B 0.00 4.33 0.02", "N -1.25 -0.72 0.01", "N 2.50 1.44 0.02", "N -1.25 3.61 0.02"]}}, "orbital_levels_from_the_vacuum_eV": {"about": "A thin slab's edges differ from a thick crystal's, and may be those of either face. An empty level within 1.2 eV of the vacuum is left out.", "r²SCAN+rVV10": {"clean_slab_over_the_whole_zone": {"highest_filled": -6.03}, "free_adsorbate": {"highest_filled": -9.03}, "clean_slab_on_the_mesh": {"highest_filled": -6.44}, "with_the_adsorbate_on_the_mesh": {"highest_filled": -6.36, "shares_of_those_on_the_adsorbate": [0.0]}}, "HSE06": {"clean_slab_over_the_whole_zone": {"highest_filled": -6.57}, "free_adsorbate": {"highest_filled": -10.1}, "clean_slab_on_the_mesh": {"highest_filled": -7.0}, "with_the_adsorbate_on_the_mesh": {"highest_filled": -6.92, "shares_of_those_on_the_adsorbate": [0.0]}}}, "runs_below": "They are those on the slab with its adsorbate, and any that ran out of memory. The references' had like inputs, and are left out with their warnings. The first steps were stopped after six on purpose, which the DFT code can call a failure.", "run_times": ["relaxations with a learned potential, and not DFT (54 atoms): 12 s on one shared H100.", "search for poses with the learned potential PET-MAD-S 1.6.0 and D3 (54 atoms): 716 s on 16 vCPUs (AMD EPYC).", "r²SCAN+rVV10 first steps from several poses in the DFT code, 3 runs (54 atoms): 61 to 219 s each on 8 vCPUs (AMD EPYC, Intel Xeon).", "r²SCAN+rVV10 relaxation, 4 runs (54 atoms): 11 to 91 s each on 8 vCPUs (AMD EPYC).", "r²SCAN+rVV10 forces at displaced structures, for vibrations, in the DFT code (54 atoms): 268 s on 8 vCPUs (AMD EPYC).", "r²SCAN+rVV10 single point, 2 runs (54 atoms): 56 to 90 s each on 8 vCPUs (AMD EPYC, Intel Xeon).", "rev-vdW-DF2 and RPBE single points (54 atoms): 26 s on 8 vCPUs (AMD EPYC).", "HSE06 single point (54 atoms): 183 s on 8 vCPUs (Intel Xeon).", "ωB97M-V single point (54 atoms): 436 s on 8 vCPUs (Intel Xeon)."]}